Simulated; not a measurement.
{"series": "Ions by the loss of EtCp from Mg(EtCp)X, in the gas", "what_changes": "the ligand X", "about": "These values are gathered from the members' own records, and the series may have further members that aren't given here. A pair of members is compared in the methods that have both. The methods disagree on it if two put it in opposite orders, each by more than any stated margin, and it's otherwise too close to tell if one is within that margin. Signs are counted likewise. A percentage is null where the mean size is within the margin. Agreement between methods doesn't show that they're right.", "quantities": [{"quantity": "the threshold at 0 K of dissociative attachment, with the electron on what is lost, in eV", "methods_and_checks": ["A threshold is the least energy that an electron has to bring for the parts at rest, with no barrier or resonance calculated, and a negative one means that the step gives out energy. Single points in PySCF, in a triple-zeta basis with diffuse functions (quadruple zeta for CCSD(T)), on ωB97X-D3(BJ) structures, with a shared spin–orbit shift and, unless the value is vertical, zero-point energy. A member may never have been made. Each ion has the lowest form that any start reached. Other isomers weren't searched for, and may lie lower. Thresholds of attachment aren't checked against measurements."], "members": [{"member": "e⁻ + Mg(EtCp)2 → Mg(EtCp) + EtCp⁻ (X = EtCp, ethylcyclopentadienyl)", "ωB97M-V": 1.85, "PBE0-D3(BJ)": 1.68, "r²SCAN-D4": 1.66, "B2GP-PLYP-D3(BJ)": 1.72}, {"member": "e⁻ + Mg(EtCp)F → MgF + EtCp⁻ (X = F)", "ωB97M-V": 1.82, "PBE0-D3(BJ)": 1.72, "r²SCAN-D4": 1.7, "B2GP-PLYP-D3(BJ)": 1.73, "CCSD(T)": 1.8}, {"member": "e⁻ + Mg(EtCp)(NH2) → Mg(NH2) + EtCp⁻ (X = NH2, amido)", "ωB97M-V": 1.89, "PBE0-D3(BJ)": 1.75, "r²SCAN-D4": 1.73, "B2GP-PLYP-D3(BJ)": 1.78, "CCSD(T)": 1.85}, {"member": "e⁻ + Mg(EtCp)(OH) → Mg(OH) + EtCp⁻ (X = OH, hydroxo)", "ωB97M-V": 1.82, "PBE0-D3(BJ)": 1.7, "r²SCAN-D4": 1.68, "B2GP-PLYP-D3(BJ)": 1.72, "CCSD(T)": 1.79}], "agreement": {"margin": 0.05, "all methods": {"on_each_member's_sign": {"agree": 4, "disagree": 0}, "on_each_pair's_order": {"agree": 0, "disagree": 0, "too_close_to_tell": 6}}, "PBE0-D3(BJ) against ωB97M-V": {"on_each_member's_sign": {"agree": 4, "disagree": 0}, "on_each_pair's_order": {"agree": 0, "disagree": 0, "too_close_to_tell": 6}, "mean_difference": -0.133, "mean_absolute_difference_as_percent_of_the_mean_size": 7.2, "mean_absolute_difference_in_changes_between_members_as_percent_of_their_mean_size": null}, "r²SCAN-D4 against ωB97M-V": {"on_each_member's_sign": {"agree": 4, "disagree": 0}, "on_each_pair's_order": {"agree": 0, "disagree": 0, "too_close_to_tell": 6}, "mean_difference": -0.153, "mean_absolute_difference_as_percent_of_the_mean_size": 8.3, "mean_absolute_difference_in_changes_between_members_as_percent_of_their_mean_size": null}, "B2GP-PLYP-D3(BJ) against ωB97M-V": {"on_each_member's_sign": {"agree": 4, "disagree": 0}, "on_each_pair's_order": {"agree": 1, "disagree": 0, "too_close_to_tell": 5}, "mean_difference": -0.108, "mean_absolute_difference_as_percent_of_the_mean_size": 5.8, "mean_absolute_difference_in_changes_between_members_as_percent_of_their_mean_size": null}, "CCSD(T) against ωB97M-V": {"on_each_member's_sign": {"agree": 3, "disagree": 0}, "on_each_pair's_order": {"agree": 1, "disagree": 0, "too_close_to_tell": 2}, "mean_difference": -0.03, "mean_absolute_difference_as_percent_of_the_mean_size": 1.6, "mean_absolute_difference_in_changes_between_members_as_percent_of_their_mean_size": null}}}, {"quantity": "the threshold at 0 K of dissociative ionisation, in eV", "methods_and_checks": ["A threshold is the least energy that an electron has to bring for the parts at rest, with no barrier or resonance calculated, and a negative one means that the step gives out energy. Single points in PySCF, in a triple-zeta basis with diffuse functions (quadruple zeta for CCSD(T)), on ωB97X-D3(BJ) structures, with a shared spin–orbit shift and, unless the value is vertical, zero-point energy. A member may never have been made. Each ion has the lowest form that any start reached. Other isomers weren't searched for, and may lie lower. The check that follows covers only the members that are marked as within it. On 16 measured thresholds of dissociative ionisation (of halomethanes, three hydrides and three carbonyls), ωB97M-V is off by a mean of 0.25 eV (2.1%), which passes the limit of 3% that was set beforehand, as do its trends."], "members": [{"member": "e⁻ + Mg(EtCp)2 → Mg(EtCp)⁺ + EtCp + 2 e⁻ (X = EtCp, ethylcyclopentadienyl)", "ωB97M-V": 9.79, "PBE0-D3(BJ)": 9.73, "r²SCAN-D4": 9.68, "B2GP-PLYP-D3(BJ)": 9.89}, {"member": "e⁻ + Mg(EtCp)F → MgF⁺ + EtCp + 2 e⁻ (X = F)", "ωB97M-V": 11.25, "PBE0-D3(BJ)": 11.31, "r²SCAN-D4": 11.17, "B2GP-PLYP-D3(BJ)": 11.36, "CCSD(T)": 11.33}, {"member": "e⁻ + Mg(EtCp)(NH2) → Mg(NH2)⁺ + EtCp + 2 e⁻ (X = NH2, amido)", "ωB97M-V": 10.54, "PBE0-D3(BJ)": 10.56, "r²SCAN-D4": 10.49, "B2GP-PLYP-D3(BJ)": 10.63, "CCSD(T)": 10.66}, {"member": "e⁻ + Mg(EtCp)(OH) → Mg(OH)⁺ + EtCp + 2 e⁻ (X = OH, hydroxo)", "ωB97M-V": 10.82, "PBE0-D3(BJ)": 10.85, "r²SCAN-D4": 10.74, "B2GP-PLYP-D3(BJ)": 10.91, "CCSD(T)": 10.9}], "agreement": {"margin": 0.05, "all methods": {"on_each_member's_sign": {"agree": 4, "disagree": 0}, "on_each_pair's_order": {"agree": 6, "disagree": 0}}, "PBE0-D3(BJ) against ωB97M-V": {"on_each_member's_sign": {"agree": 4, "disagree": 0}, "on_each_pair's_order": {"agree": 6, "disagree": 0}, "mean_difference": 0.0125, "mean_absolute_difference_as_percent_of_the_mean_size": 0.4, "mean_absolute_difference_in_changes_between_members_as_percent_of_their_mean_size": 7.9}, "r²SCAN-D4 against ωB97M-V": {"on_each_member's_sign": {"agree": 4, "disagree": 0}, "on_each_pair's_order": {"agree": 6, "disagree": 0}, "mean_difference": -0.08, "mean_absolute_difference_as_percent_of_the_mean_size": 0.8, "mean_absolute_difference_in_changes_between_members_as_percent_of_their_mean_size": 3.9}, "B2GP-PLYP-D3(BJ) against ωB97M-V": {"on_each_member's_sign": {"agree": 4, "disagree": 0}, "on_each_pair's_order": {"agree": 6, "disagree": 0}, "mean_difference": 0.0975, "mean_absolute_difference_as_percent_of_the_mean_size": 0.9, "mean_absolute_difference_in_changes_between_members_as_percent_of_their_mean_size": 1.5}, "CCSD(T) against ωB97M-V": {"on_each_member's_sign": {"agree": 3, "disagree": 0}, "on_each_pair's_order": {"agree": 3, "disagree": 0}, "mean_difference": 0.0933, "mean_absolute_difference_as_percent_of_the_mean_size": 0.9, "mean_absolute_difference_in_changes_between_members_as_percent_of_their_mean_size": 5.6}}}, {"quantity": "the threshold at 0 K of dissociative attachment, with the electron on what remains, in eV", "methods_and_checks": ["A threshold is the least energy that an electron has to bring for the parts at rest, with no barrier or resonance calculated, and a negative one means that the step gives out energy. Single points in PySCF, in a triple-zeta basis with diffuse functions (quadruple zeta for CCSD(T)), on ωB97X-D3(BJ) structures, with a shared spin–orbit shift and, unless the value is vertical, zero-point energy. A member may never have been made. Each ion has the lowest form that any start reached. Other isomers weren't searched for, and may lie lower. Thresholds of attachment aren't checked against measurements."], "members": [{"member": "e⁻ + Mg(EtCp)2 → Mg(EtCp)⁻ + EtCp (X = EtCp, ethylcyclopentadienyl)", "ωB97M-V": 2.38, "PBE0-D3(BJ)": 2.32, "r²SCAN-D4": 2.37, "B2GP-PLYP-D3(BJ)": 2.47}, {"member": "e⁻ + Mg(EtCp)F → MgF⁻ + EtCp (X = F)", "ωB97M-V": 2.08, "PBE0-D3(BJ)": 2.01, "r²SCAN-D4": 2.06, "B2GP-PLYP-D3(BJ)": 2.19, "CCSD(T)": 2.16}, {"member": "e⁻ + Mg(EtCp)(NH2) → Mg(NH2)⁻ + EtCp (X = NH2, amido)", "ωB97M-V": 2.47, "PBE0-D3(BJ)": 2.36, "r²SCAN-D4": 2.39, "B2GP-PLYP-D3(BJ)": 2.55, "CCSD(T)": 2.49}, {"member": "e⁻ + Mg(EtCp)(OH) → Mg(OH)⁻ + EtCp (X = OH, hydroxo)", "ωB97M-V": 2.3, "PBE0-D3(BJ)": 2.21, "r²SCAN-D4": 2.25, "B2GP-PLYP-D3(BJ)": 2.4, "CCSD(T)": 2.36}], "agreement": {"margin": 0.05, "all methods": {"on_each_member's_sign": {"agree": 4, "disagree": 0}, "on_each_pair's_order": {"agree": 5, "disagree": 0, "too_close_to_tell": 1}}, "PBE0-D3(BJ) against ωB97M-V": {"on_each_member's_sign": {"agree": 4, "disagree": 0}, "on_each_pair's_order": {"agree": 5, "disagree": 0, "too_close_to_tell": 1}, "mean_difference": -0.0825, "mean_absolute_difference_as_percent_of_the_mean_size": 3.6, "mean_absolute_difference_in_changes_between_members_as_percent_of_their_mean_size": 13.6}, "r²SCAN-D4 against ωB97M-V": {"on_each_member's_sign": {"agree": 4, "disagree": 0}, "on_each_pair's_order": {"agree": 5, "disagree": 0, "too_close_to_tell": 1}, "mean_difference": -0.04, "mean_absolute_difference_as_percent_of_the_mean_size": 1.7, "mean_absolute_difference_in_changes_between_members_as_percent_of_their_mean_size": 19.2}, "B2GP-PLYP-D3(BJ) against ωB97M-V": {"on_each_member's_sign": {"agree": 4, "disagree": 0}, "on_each_pair's_order": {"agree": 6, "disagree": 0}, "mean_difference": 0.095, "mean_absolute_difference_as_percent_of_the_mean_size": 4.1, "mean_absolute_difference_in_changes_between_members_as_percent_of_their_mean_size": 8.0}, "CCSD(T) against ωB97M-V": {"on_each_member's_sign": {"agree": 3, "disagree": 0}, "on_each_pair's_order": {"agree": 3, "disagree": 0}, "mean_difference": 0.0533, "mean_absolute_difference_as_percent_of_the_mean_size": 2.3, "mean_absolute_difference_in_changes_between_members_as_percent_of_their_mean_size": 15.4}}}]}